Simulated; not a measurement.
{"formula": "La3Ir2", "space_group": "P-3m1", "property": "relaxed structure and formation energy", "method": {"name": "r²SCAN", "program": "our DFT code", "known_error": "On alloys and other crystals with few anions or none in our tests, it missed measured formation enthalpies by 0.05 eV per atom and volumes by 1.5% on average. Its competing phases and elements may have used any of our builds. Put on one zero, their energies agreed within 0.13 meV per atom in nine of ten, but about one magnetic run in fifty ended in another state."}, "notes": ["A learned potential took the relaxation's first steps, and DFT finished it. No distortion of lower symmetry was looked for, except any that an order of spins or orbitals brings, so the crystal may be unstable against one.", "The values with spin–orbit coupling rest on a further run, with no atom moved. All the others leave it out. In our tests on six compounds, our DFT code and VASP differed by 0.01 eV per atom on average in the coupling's effect on the formation energy.", "The hull is built from a list of measured and predicted phases of these elements, in the same method. Most of those were relaxed by a learned potential and then loosely by DFT, which in a few left the potential's cell as it was.", "In our tests the cohesive energies of 22 transition metals missed by 0.4 eV per atom on average, and a compound carries its elements' errors in proportion.", "The states at the Fermi level are averaged over about 0.1 eV.", "A label such as La1 counts that element's sites, in the structure's order.", "The formation energy is relative to double hcp La and fcc Ir."], "caution": "Some of these results are doubtful; see the notes after them.", "values": {"formation_energy_eV_per_atom": -0.71, "energy_above_hull_meV_per_atom": 33, "cohesive_energy_eV_per_atom": 5.92, "band_gap_eV": 0.0, "states_at_fermi_level_per_eV_per_atom": 0.68, "unenhanced_sommerfeld_coefficient_mJ_per_K2_per_mol_of_atoms": 1.6, "density_g_per_cm3": 9.56, "volume_Å3_per_atom": 27.82, "magnetic_order": "none", "formation_energy_with_spin_orbit_eV_per_atom": -0.677, "band_gap_with_spin_orbit_eV": 0.0, "states_at_fermi_level_with_spin_orbit_per_eV_per_atom": 0.65, "dimensions_of_bonding": 3, "is_polar": false, "nearest_neighbours_Å": {"La–Ir": 2.85}, "neighbours": {"La1": "6 Ir at 3.13 Å and 6 La at 3.69 Å", "La2": "4 Ir (3 at 2.85 and 1 at 3.26 Å) and 6 La (3 at 3.57 and 3 at 3.69 Å)", "Ir": "7 La (3 at 2.85, 3 at 3.13 and 1 at 3.26 Å)"}, "lowest_mixture_of_other_formulas": [{"formula": "La5Ir3", "space_group": "P4/ncc", "share_of_atoms": 0.533, "formation_energy_eV_per_atom": -0.729, "structure_is_from": "the Materials Project"}, {"formula": "La4Ir3", "space_group": "I-43d", "share_of_atoms": 0.467, "formation_energy_eV_per_atom": -0.76, "structure_is_by_analogy": true}], "energy_above_that_mixture_meV_per_atom": 33}, "structure": {"cell": {"a": 4.674, "c": 7.355}, "sites": [["La", "1a", 0, 0, 0], ["La", "2d", "1/3", "2/3", 0.3413], ["Ir", "2d", "1/3", "2/3", 0.7849]], "relaxed_in": "r²SCAN", "before_relaxation": {"source": "a calculated one from the Alexandria database", "space_group": "P-3m1", "cell": {"a": 4.96, "c": 6.398}, "sites": [["La", "1a", 0, 0, 0], ["La", "2d", "1/3", "2/3", 0.3352], ["Ir", "2d", "1/3", "2/3", 0.8205]]}}, "notes_on_the_results": {"notes": ["The crystal's relaxation moved far from the starting structure.", "Another structure of this formula, one from the Materials Project in space group R-3, lies 23 meV per atom below the crystal. That structure has a formation energy of −0.733 eV per atom and 26.7 Å³ per atom, and is listed with 15 atoms in its primitive cell. On its own mesh of k-points, that structure's gap is zero in r²SCAN. The Materials Project or the COD lists a sample in that space group.", "No lower state came from starting with parallel spins."]}, "run_times": {"relaxation_and_ground_state": ["The learned potential PET-MAD, first guess at the structure, which DFT may not use (5 atoms): 8 s on 4 vCPUs (AMD EPYC).", "Our DFT code, r²SCAN single point, 5 runs (5 atoms): from 6 s (288 k-points, light settings) to 12 s (800 k-points) on 4 vCPUs (Intel Xeon), summing to 51 s.", "Our DFT code, r²SCAN relaxation (5 atoms, 288 k-points, 6 steps): 10 s on 4 vCPUs (AMD EPYC).", "Our DFT code, r²SCAN relaxation (5 atoms, 800 k-points, 9 steps): 20 s on 16 vCPUs (Intel Xeon).", "Our DFT code, r²SCAN single point with band energies (5 atoms, 450 k-points, bands at 190 k-points): 22 s on 4 vCPUs (Intel Xeon).", "Our DFT code, r²SCAN single point with density of states (5 atoms, 144 k-points, 1,152-point k-mesh for the density of states): 9 s on 4 vCPUs (Intel Xeon).", "Our DFT code, r²SCAN+SOC single point with density of states (5 atoms, 144 k-points, 1,152-point k-mesh for the density of states): 14 s on 16 vCPUs (AMD EPYC).", "Together these used 16 vCPU-minutes."]}}